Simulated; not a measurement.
{"formula": "GdYO2Se", "space_group": "P3m1", "property": "relaxed structure and formation energy", "method": {"name": "r²SCAN", "program": "dft", "known_error": "On oxides and halides in our tests, it missed measured formation enthalpies by 0.07 eV per atom and volumes by 1% on average. Its competing phases and elements may have used any of our builds. Put on one zero, their energies agreed within 0.13 meV per atom in nine of ten, but about one magnetic run in fifty ended in another state."}, "notes": ["A learned potential took the relaxation's first steps, and DFT finished it. No distortion of lower symmetry was looked for, except any that an order of spins or orbitals brings, so the crystal may be unstable against one.", "The hull is built from a list of measured and predicted phases of these elements, in the same method. Most of those were relaxed by a learned potential and then loosely by DFT, which in a few left the potential's cell as it was.", "In our tests the cohesive energies of 22 transition metals missed by 0.4 eV per atom on average, and a compound carries its elements' errors in proportion.", "A label such as O1 counts that element's sites, in the structure's order.", "Our list of phases has no other structure of this formula, so none was compared.", "Its gap is called direct or indirect in the zone of the magnetic cell, which is twice as large as the crystal's primitive cell and folds its bands.", "The gap in r²SCAN is typically 20 to 30% too narrow, by our tests.", "r²SCAN can choose the wrong magnetic order, or give one to a crystal that really has none."], "structure": {"cell": {"a": 3.862, "c": 6.839}, "sites": [["Gd", "1a", 0, 0, 0], ["Y", "1b", "1/3", "2/3", 0.4189], ["O", "1a", 0, 0, 0.3373], ["O", "1b", "1/3", "2/3", 0.087], ["Se", "1c", "2/3", "1/3", 0.707]], "relaxed_in": "r²SCAN", "before_relaxation": {"source": "a calculated one from the Open Quantum Materials Database", "space_group": "P3m1", "cell": {"a": 3.851, "c": 6.803}, "sites": [["Gd", "1a", 0, 0, 0], ["Y", "1b", "1/3", "2/3", 0.421], ["O", "1a", 0, 0, 0.338], ["O", "1b", "1/3", "2/3", 0.0847], ["Se", "1c", "2/3", "1/3", 0.708]]}}, "values": {"formation_energy_eV_per_atom": -3.376, "energy_above_hull_meV_per_atom": 2, "cohesive_energy_eV_per_atom": 6.65, "band_gap_eV": 2.56, "gap_is_direct": false, "least_direct_gap_eV": 2.67, "density_g_per_cm3": 6.71, "volume_Å3_per_atom": 17.67, "magnetic_order": "antiferromagnetic", "kind_of_order_is_decided_in_this_method": true, "net_moment_μB_per_formula_unit": 0.0, "dimensions_of_bonding": 3, "is_polar": true, "nearest_neighbours_Å": {"Y–O": 2.27, "Gd–O": 2.31, "Y–Se": 2.98}, "neighbours": {"Gd": "4 O at 2.31 Å and 3 Se at 3.00 Å", "Y": "4 O (1 at 2.27 and 3 at 2.30 Å) and 3 Se at 2.98 Å", "O1": "3 Y at 2.30 Å and 1 Gd at 2.31 Å", "O2": "1 Y at 2.27 Å and 3 Gd at 2.31 Å", "Se": "3 Y at 2.98 Å and 3 Gd at 3.00 Å"}, "shortest_distances_of_other_pairs_Å": {"Gd–Y": 3.63, "Gd–Gd": 3.86, "Y–Y": 3.86}, "lowest_mixture_of_other_formulas": [{"formula": "Gd2O2Se", "space_group": "P-3m1", "share_of_atoms": 0.5, "formation_energy_eV_per_atom": -3.336, "structure_is_from": "the Materials Project"}, {"formula": "Y2O2Se", "space_group": "P-3m1", "share_of_atoms": 0.5, "formation_energy_eV_per_atom": -3.421, "structure_is_from": "the Materials Project"}], "energy_above_that_mixture_meV_per_atom": 2}, "notes_on_the_results": {"notes": ["Through its 4 O and 3 Se, Gd shares edges with 6 Gd and 6 Y, and corners with 3 Y. Through its 4 O and 3 Se, Y shares edges with 6 Gd and 6 Y, and corners with 3 Gd.", "The formation energy is relative to ferromagnetic hcp Gd, hcp Y (ferromagnetic in r²SCAN, unlike the real metal; the moments lower that metal by about 40 meV per Y atom), O₂ molecules and trigonal Se.", "The relaxed crystal is itself among the listed phases, one from OQMD."]}, "run_times": {"relaxation_and_ground_state": ["The learned potential PET-OMat, first guess at the structure, which DFT may not use (5 atoms): 8 s on 4 vCPUs (Intel Xeon).", "r²SCAN single point, 11 runs (spin-polarised): from 6 s (5 atoms, 72 k-points, light settings) to 29 s (20 atoms, 36 k-points, light settings) on 4 vCPUs (AMD EPYC), summing to 2.1 min.", "r²SCAN single point, 2 runs (spin-polarised): 13 s (20 atoms, 48 k-points, light settings) and 16 s (10 atoms, 288 k-points) on 16 vCPUs (AMD EPYC).", "r²SCAN relaxation (5 atoms, 144 k-points, spin-polarised, 6 steps): 15 s on 4 vCPUs (AMD EPYC).", "r²SCAN single point with band energies, 3 runs (10 atoms, 288 k-points, spin-polarised): from 18 s (bands at 9 k-points) to 22 s (bands at 38 k-points) on 16 vCPUs, summing to 61 s.", "Together these used 34 vCPU-minutes."]}}